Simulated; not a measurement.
{"material": "amorphous SiO₂/largely crystalline HfO₂ with an oxide layer of 75% Th and 25% Mo", "family": "dipole layers between amorphous silica and largely crystalline hafnia", "design": {"dopant": "Mo", "codopant": "Th", "share": 75}, "added_cations_1e14_per_cm2": {"Mo": 1.81, "Th": 5.44}, "method": "Learned potentials made this structure. NEP89 quenched the two films, and PET-MAD relaxed them, and then, with every mass set to 25 u, melted the middle of the stack at 5000 K, held it at 3200 K for 4.5 ps, cooled it to 1400 K in 9 ps and then to 100 K, and relaxed it. r²SCAN at 500 eV (PAW, Γ point, dipole correction) then relaxed it for up to 12 steps, towards 0.12 eV/Å. Atoms tagged 0 stayed where the potentials put them, and those tagged 2 moved as one body. The undoped stacks' and crystalline oxides' values were calculated beforehand in the DFT code, with the same PAW files. A threshold shift is the vacuum step of a blank, which is the same stack with a layer of HfO₂, less this stack's.", "check_against_measurements": "This method missed its check: for six elements, differences between mean shifts were 0.32 V off, where 0.25 was allowed and predicting no change gives 0.44. That supports a large change's direction, and not its size. The other quantities are unchecked. No measured shift was compared for Mo. No measured shift was compared for Th.", "limits": "There is no silicon channel, gate metal or fixed charge, and the layer was put at the interface by hand. The potentials have no explicit long-range electrostatics. PET-MAD's energies favour large dipoles more than r²SCAN's do, so it probably exaggerates differences between layers. The slab's free faces can set its gap. The melt's height is fixed by an assumed volume for each oxide, which the added thickness mostly repeats.", "note": "This is one small glass. Its step scatters from glass to glass by 0.6 to 1.2 V, depending on the layer, so only the mean of many is a prediction. A state's shares are as the DFT code divides it among the atoms, and another division would give other shares.", "zero_of_the_shifts": "The blank only adds HfO₂ to HfO₂, which should shift nothing, yet its vacuum step lies 0.26 ± 0.05 V from that of the stack with no layer, for an unknown cause. So the zero of these shifts is unsure by about that much, and those from the blank were mostly more negative than the measured ones.", "threshold_shift_of_all_cells_V": {"mean": -0.302, "standard_error": 0.068, "cells": 125, "mean_from_the_stack_with_no_layer": -0.033}, "r2SCAN": {"vacuum_step_hafnia_less_silica_eV": -1.041, "slab_gap_eV": 3.34, "highest_filled_state_shares": {"Si": 0.0, "O": 0.95, "Hf": 0.05, "Mo": 0.0, "Th": 0.0}, "lowest_empty_state_shares": {"Si": 0.0, "O": 0.4, "Hf": 0.01, "Mo": 0.53, "Th": 0.05}, "threshold_shift_V": -0.812, "largest_force_left_eV_per_angstrom": 0.1, "dopants": {"Mo": {"effective_coordination_number": 3.81, "oxygen_bond_angstrom": 1.762, "share_of_its_oxygens_on_Si": 0.12, "share_of_its_oxygens_on_Hf": 0.12}, "Th": {"effective_coordination_number": 6.14, "oxygen_bond_angstrom": 2.369, "share_of_its_oxygens_on_Si": 0.41, "share_of_its_oxygens_on_Hf": 0.56}}, "Si_O_Si_bridges": 41, "oxygens_on_one_Si": 14, "O_O_bonds": 0}, "structure_from_the_learned_potentials": {"cell_angstrom": [10.5, 10.5, 30.0], "elements": "Si Si Si O O O O O Si O O O O O O O O O Si O Si O O O Si O O O O O Si O Si O O Si Si O Si Si Si O O O Si O O O Si O O Si O Si Si O O O O O O O O Si O O O Si Si O Si Si Hf O O Hf Hf O Hf O O O O O O Hf O Hf O Hf Hf O O Hf Hf O O O O Hf O O Hf O O O O Hf Hf Hf O Hf O O O O O Hf O O O O O Hf O Hf Hf O Hf O O O Hf O Hf O O O O O Hf O O O O Mo O O Th O O O Th O O Mo O O Th Th Th O Th O O O O O O O", "tags": "10100011001001011011010010101011010110001111011001101101000110010101100012212221222112122222121212221112112111221111212111212122111122222121112111111111111111111111111111", "positions_angstrom": [[5.155, 9.379, 10.58], [5.356, 6.507, 5.858], [5.581, 1.489, 9.145], [4.18, 5.397, 5.697], [1.628, 4.806, 5.625], [1.114, 8.47, 7.792], [5.128, 2.324, 10.453], [4.417, 10.172, 16.319], [8.049, 5.33, 6.07], [6.78, 2.412, 8.523], [6.616, 5.848, 16.241], [6.089, 2.103, 6.006], [2.906, 4.525, 7.921], [6.386, 1.713, 12.869], [0.042, 10.028, 5.993], [7.023, 5.647, 10.979], [4.871, 6.624, 12.208], [6.75, 5.894, 5.265], [3.071, 5.547, 9.188], [5.592, 9.14, 12.135], [1.043, 8.726, 6.2], [5.533, 8.023, 9.756], [2.514, 9.02, 5.641], [9.442, 9.755, 8.326], [0.515, 1.763, 9.592], [4.476, 9.098, 7.544], [1.881, 0.989, 10.045], [7.927, 3.803, 6.578], [9.933, 1.587, 10.809], [8.487, 1.21, 6.775], [8.268, 4.631, 10.744], [0.829, 3.364, 9.648], [0.017, 8.71, 8.95], [9.756, 4.664, 11.522], [3.513, 2.834, 5.984], [6.112, 2.701, 11.664], [1.521, 7.346, 16.329], [0.571, 7.324, 5.539], [4.574, 1.642, 6.357], [4.758, 7.742, 8.378], [5.069, 9.583, 17.642], [2.118, 10.205, 12.467], [5.975, 0.06, 9.818], [6.353, 2.486, 16.345], [0.358, 5.767, 5.978], [7.635, 3.173, 11.142], [0.853, 9.143, 10.277], [5.62, 6.753, 7.441], [9.351, 6.058, 8.504], [1.845, 5.513, 10.307], [8.794, 4.761, 9.261], [4.083, 9.208, 5.963], [4.458, 5.208, 10.026], [0.905, 4.316, 10.947], [9.804, 0.37, 7.197], [9.691, 7.358, 9.379], [4.896, 7.964, 5.239], [0.142, 5.61, 7.599], [4.504, 1.344, 7.962], [0.096, 7.097, 17.142], [5.393, 4.068, 12.25], [0.369, 1.413, 7.902], [4.37, 0.25, 5.54], [5.416, 5.43, 11.309], [9.456, 5.36, 5.243], [3.562, 9.558, 10.433], [3.315, 7.041, 8.544], [2.066, 10.099, 10.859], [5.495, 7.815, 13.11], [8.207, 6.273, 7.39], [3.06, 4.377, 6.298], [7.349, 2.369, 6.987], [6.62, 7.675, 19.414], [9.888, 5.256, 24.705], [6.391, 8.063, 24.76], [7.883, 10.41, 20.631], [1.142, 9.214, 24.329], [9.89, 0.006, 24.706], [8.139, 3.963, 24.334], [4.448, 4.233, 18.409], [1.14, 7.744, 22.939], [1.138, 5.219, 22.747], [2.889, 5.256, 24.701], [6.484, 6.367, 21.038], [9.91, 0.848, 21.055], [2.89, 1.38, 23.231], [7.787, 3.604, 13.991], [8.142, 9.213, 24.334], [6.387, 2.813, 24.761], [6.389, 1.377, 23.236], [1.139, 3.964, 24.329], [8.137, 2.492, 22.947], [8.482, 3.766, 18.821], [2.891, 6.63, 23.231], [8.141, 4.943, 20.523], [4.648, 10.469, 22.748], [6.315, 1.166, 21.054], [2.891, 8.066, 24.756], [4.645, 5.22, 22.749], [4.64, 3.964, 24.331], [2.895, 6.37, 21.141], [2.287, 3.43, 16.808], [1.349, 10.49, 20.68], [8.14, 7.743, 22.945], [8.472, 8.783, 19.586], [9.224, 5.837, 15.174], [8.139, 5.216, 22.751], [2.776, 7.769, 19.583], [9.977, 7.464, 19.115], [2.728, 2.83, 18.724], [4.642, 7.744, 22.943], [9.888, 1.378, 23.234], [4.057, 1.902, 14.254], [1.592, 1.074, 15.357], [9.944, 2.264, 17.2], [1.254, 6.354, 19.248], [8.139, 10.467, 22.751], [5.908, 2.976, 14.557], [6.389, 5.254, 24.708], [9.868, 3.752, 20.984], [4.538, 8.105, 14.345], [10.217, 10.051, 16.907], [1.138, 10.469, 22.747], [9.902, 2.359, 19.461], [9.893, 8.065, 24.757], [4.566, 0.042, 20.528], [4.644, 9.214, 24.332], [1.138, 2.493, 22.94], [1.104, 4.981, 20.68], [5.75, 8.081, 17.54], [8.161, 6.349, 18.962], [9.867, 6.395, 20.97], [6.391, 6.627, 23.235], [4.64, 2.494, 22.941], [9.889, 6.628, 23.232], [6.39, 0.004, 24.71], [2.891, 0.006, 24.699], [6.33, 3.923, 20.423], [2.888, 2.816, 24.755], [4.633, 6.658, 19.266], [4.643, 5.058, 20.545], [2.919, 1.173, 21.18], [9.89, 2.815, 24.758], [2.949, 9.169, 21.022], [0.166, 3.34, 14.841], [7.76, 6.807, 15.261], [2.881, 3.909, 20.473], [6.98, 7.313, 13.628], [9.342, 2.547, 12.972], [8.3, 1.178, 19.152], [1.407, 3.668, 12.338], [3.935, 9.4, 18.842], [4.369, 5.872, 16.842], [1.646, 8.542, 15.29], [9.29, 0.85, 14.592], [10.389, 0.956, 15.999], [2.772, 7.469, 17.416], [8.158, 8.217, 16.085], [3.2, 10.001, 14.462], [2.493, 3.388, 14.478], [6.404, 2.371, 18.537], [4.519, 4.464, 15.022], [0.056, 4.545, 16.748], [6.155, 10.497, 18.429], [6.174, 9.117, 20.726], [4.264, 1.617, 19.092], [1.255, 1.366, 19.15], [1.851, 5.812, 15.733], [0.876, 8.882, 19.524], [0.795, 3.88, 18.879]]}, "structure_after_r2SCAN": {"cell_angstrom": [10.5, 10.5, 30.0], "elements": "Si Si Si O O O O O Si O O O O O O O O O Si O Si O O O Si O O O O O Si O Si O O Si Si O Si Si Si O O O Si O O O Si O O Si O Si Si O O O O O O O O Si O O O Si Si O Si Si Hf O O Hf Hf O Hf O O O O O O Hf O Hf O Hf Hf O O Hf Hf O O O O Hf O O Hf O O O O Hf Hf Hf O Hf O O O O O Hf O O O O O Hf O Hf Hf O Hf O O O Hf O Hf O O O O O Hf O O O O Mo O O Th O O O Th O O Mo O O Th Th Th O Th O O O O O O O", "tags": "10100011001001011011010010101011010110001111011001101101000110010101100012212221222112122222121212221112112111221111212111212122111122222121112111111111111111111111111111", "positions_angstrom": [[5.086, 9.398, 10.551], [5.356, 6.507, 5.858], [5.585, 1.482, 9.14], [4.18, 5.397, 5.697], [1.628, 4.806, 5.625], [1.114, 8.47, 7.792], [5.133, 2.308, 10.452], [4.694, 10.43, 16.012], [8.049, 5.33, 6.07], [6.78, 2.412, 8.523], [6.87, 6.052, 15.975], [6.089, 2.103, 6.006], [2.906, 4.525, 7.921], [6.543, 1.74, 12.81], [0.042, 10.028, 5.993], [7.045, 5.688, 10.958], [4.87, 6.611, 12.194], [6.75, 5.894, 5.265], [3.086, 5.552, 9.174], [5.337, 9.192, 12.167], [1.043, 8.726, 6.2], [5.511, 8.029, 9.774], [2.514, 9.02, 5.641], [9.442, 9.755, 8.326], [0.527, 1.82, 9.541], [4.476, 9.098, 7.544], [1.911, 1.072, 9.966], [7.927, 3.803, 6.578], [9.958, 1.625, 10.753], [8.487, 1.21, 6.775], [8.285, 4.666, 10.721], [0.795, 3.427, 9.551], [0.017, 8.71, 8.95], [9.785, 4.719, 11.464], [3.513, 2.834, 5.984], [6.177, 2.703, 11.609], [1.632, 7.542, 16.032], [0.571, 7.324, 5.539], [4.574, 1.642, 6.357], [4.758, 7.742, 8.378], [5.294, 9.87, 17.372], [2.17, 10.342, 12.36], [5.972, 0.051, 9.821], [6.559, 2.611, 16.163], [0.358, 5.767, 5.978], [7.659, 3.201, 11.043], [0.835, 9.209, 10.259], [5.62, 6.753, 7.441], [9.351, 6.058, 8.504], [1.846, 5.565, 10.258], [8.785, 4.758, 9.229], [4.083, 9.208, 5.963], [4.478, 5.208, 10.002], [0.903, 4.357, 10.859], [9.804, 0.37, 7.197], [9.703, 7.354, 9.382], [4.896, 7.964, 5.239], [0.142, 5.61, 7.599], [4.504, 1.344, 7.962], [0.211, 7.318, 16.848], [5.441, 4.068, 12.194], [0.369, 1.413, 7.902], [4.37, 0.25, 5.54], [5.446, 5.44, 11.274], [9.456, 5.36, 5.243], [3.517, 9.585, 10.289], [3.315, 7.041, 8.544], [2.065, 10.179, 10.77], [5.495, 7.814, 13.083], [8.207, 6.273, 7.39], [3.06, 4.377, 6.298], [7.349, 2.369, 6.987], [6.776, 8.019, 19.166], [10.026, 5.584, 24.404], [6.529, 8.391, 24.459], [8.017, 10.738, 20.343], [1.28, 9.542, 24.028], [10.028, 0.334, 24.405], [8.277, 4.291, 24.033], [4.586, 4.552, 18.119], [1.278, 8.072, 22.638], [1.276, 5.548, 22.446], [3.027, 5.584, 24.399], [6.627, 6.706, 20.752], [10.058, 1.173, 20.771], [3.028, 1.708, 22.929], [7.857, 3.773, 13.811], [8.28, 9.541, 24.032], [6.525, 3.141, 24.46], [6.527, 1.705, 22.935], [1.277, 4.292, 24.028], [8.275, 2.82, 22.646], [8.658, 4.116, 18.509], [3.029, 6.958, 22.93], [8.305, 5.29, 20.225], [4.786, 10.797, 22.447], [6.44, 1.509, 20.746], [3.029, 8.394, 24.455], [4.783, 5.548, 22.448], [4.778, 4.292, 24.03], [3.044, 6.704, 20.838], [2.338, 3.605, 16.539], [1.497, 10.812, 20.387], [8.278, 8.071, 22.644], [8.626, 9.113, 19.338], [9.442, 6.068, 14.773], [8.277, 5.545, 22.449], [2.916, 8.093, 19.275], [10.123, 7.806, 18.81], [2.893, 3.156, 18.448], [4.78, 8.072, 22.641], [10.026, 1.706, 22.932], [4.173, 2.036, 14.067], [1.758, 1.195, 15.164], [10.103, 2.461, 16.992], [1.384, 6.694, 18.97], [8.277, 10.796, 22.45], [6.014, 3.11, 14.427], [6.527, 5.582, 24.407], [10.011, 4.084, 20.71], [4.662, 7.984, 14.436], [10.45, 10.212, 16.809], [1.276, 10.797, 22.446], [10.055, 2.672, 19.203], [10.031, 8.393, 24.456], [4.714, 0.346, 20.223], [4.782, 9.542, 24.03], [1.276, 2.821, 22.638], [1.249, 5.315, 20.384], [5.969, 8.37, 17.248], [8.302, 6.697, 18.673], [10.001, 6.729, 20.674], [6.529, 6.955, 22.933], [4.778, 2.822, 22.64], [10.027, 6.957, 22.931], [6.528, 0.332, 24.408], [3.029, 0.334, 24.398], [6.487, 4.286, 20.132], [3.026, 3.144, 24.454], [4.784, 6.992, 18.959], [4.775, 5.402, 20.236], [3.071, 1.497, 20.879], [10.028, 3.143, 24.457], [3.106, 9.497, 20.705], [0.27, 3.446, 14.63], [7.969, 7.001, 14.935], [3.026, 4.248, 20.196], [7.078, 7.49, 13.347], [9.39, 2.572, 12.891], [8.432, 1.538, 18.904], [1.476, 3.672, 12.185], [4.11, 9.681, 18.515], [4.605, 6.272, 16.507], [1.762, 8.733, 14.982], [9.436, 0.914, 14.507], [10.577, 1.1, 15.866], [2.887, 7.736, 17.106], [8.362, 8.428, 15.73], [3.367, 10.163, 14.27], [2.618, 3.551, 14.287], [6.541, 2.717, 18.34], [4.658, 4.61, 14.884], [0.127, 4.754, 16.485], [6.335, 10.768, 18.234], [6.321, 9.44, 20.495], [4.4, 1.902, 18.759], [1.407, 1.697, 18.886], [1.952, 6.01, 15.465], [1.025, 9.201, 19.25], [0.942, 4.21, 18.602]]}, "run_times": ["melt and quench of 2 cells with the learned potential PET-MAD, 64 runs (170 atoms): 2,316 to 6,025 s each on 4 vCPUs (AMD EPYC, Intel Xeon).", "r²SCAN relaxation, 127 runs (170 atoms): 137 to 1,621 s each on 16 vCPUs (AMD EPYC, Intel Xeon).", "HSE06 single point, 4 runs (170 atoms): 528 to 2,302 s each on 16 vCPUs (AMD EPYC, Intel Xeon)."]}